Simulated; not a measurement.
{"formula": "Ca2CrTaO6", "space_group": "I4/m", "property": "effective masses", "method": {"name": "r²SCAN+U without spin–orbit coupling or phonons, as the bare bands' conductivity masses, averaged over each edge's carriers at 300 K", "program": "The DFT code and BoltzTraP2 26.3.1"}, "notes": ["A carrier's mass is the harmonic mean over directions.", "The distance to the next band is the least at one k-point, among the states within 0.1 eV of the edge.", "The moments are held in their order, which a real crystal may have lost at 300 K. Another order, even of nearly the same energy, can halve or double a heavy mass.", "Values are capped at 50 mₑ. A heavier mass is only rough, and the interpolation's noise can make it far too light.", "These masses can depend strongly on the U, and with the same U two codes differed by a quarter in one of our tests. Real carriers in such a crystal may hop as small polarons, which are left out.", "The remaining notes are on the crystal's structure and ground state.", "In our tests on oxides, the gap in r²SCAN with a U missed measured ones by 0.5 eV on average, and was about as often too wide as too narrow.", "r²SCAN+U can choose the wrong magnetic order, or give one to a crystal that really has none."], "caution": "Some of these results are doubtful; see the notes after them.", "structure": {"cell": {"a": 5.425, "c": 7.851}, "sites": [["Ca", "4d", 0, 0.5, 0.25], ["Cr", "2a", 0, 0, 0], ["Ta", "2b", 0, 0, 0.5], ["O", "4e", 0, 0, 0.2496], ["O", "8h", 0.1885, 0.3118, 0]], "relaxed_in": "r²SCAN+U (U = 1 eV on Cr)", "starting_structure": "a calculated one from the Open Quantum Materials Database"}, "values": {"electron_mass_mₑ": 0.69, "electron_masses_by_direction_mₑ": {"in the ab plane": 0.46, "along c": "over 50"}, "electron_density_of_states_mass_mₑ": 1.7, "effective_density_of_conduction_states_at_300_K_per_cm3": 5.7e+19, "distance_to_the_next_conduction_band_of_its_spin_eV": 0.22, "hole_mass_mₑ": 5.4, "hole_masses_by_direction_mₑ": {"in the ab plane": 3.6, "along c": "over 50"}, "hole_density_of_states_mass_mₑ": 9.4, "effective_density_of_valence_states_at_300_K_per_cm3": 7.2e+20, "distance_to_the_next_valence_band_of_its_spin_eV": 0.24}, "ground_state": {"method": "r²SCAN+U", "program": "dft", "energy_above_hull_meV_per_atom": 27, "magnetic_order": "antiferromagnetic"}, "notes_on_the_results": {"notes": ["Electrons: 0.46 mₑ in the ab plane and 1300 along c, with a harmonic mean of 0.69. Their density-of-states mass, with all bands and valleys, is 1.72 mₑ. At the edge's own wavevector, the next band of its spin lies 0.24 eV higher. Among the states within 0.1 eV of the edge, that vertical distance falls to about 0.22 eV.", "Holes: 3.58 mₑ in the ab plane and 4100 along c, with a harmonic mean of 5.37. Their density-of-states mass, with all bands and valleys, is 9.37 mₑ. At the edge's own wavevector, the next band of its spin lies 0.56 eV lower. Among the states within 0.1 eV of the edge, that vertical distance falls to about 0.24 eV.", "The magnetic cell is twice as large as the crystal's primitive cell. That folds the bands, so the next band can be the same one, brought from another wavevector.", "The remaining notes are on the crystal's structure and ground state.", "The crystal lies 27 meV per atom above another structure of this formula, one from the Materials Project in space group P2_1/c."], "on_the_method": {"known_error": "We have no test on magnets or on bands as narrow as its holes', whose masses depend strongly on the functional and the U, and whose real carriers often hop as small polarons."}}, "run_times": {"this_property": ["r²SCAN+U single point with band energies, 7 runs (20 atoms, 200 k-points, spin-polarised): from 11 s (bands at 2 k-points) to 52 s (bands at 137 k-points) on 16 vCPUs (AMD EPYC), summing to 3.9 min.", "BoltzTraP2, band interpolation and Boltzmann transport (20 atoms, 10 bands, 638 irreducible k-points): 22 s on 4 vCPUs (AMD EPYC).", "Together these used 64 vCPU-minutes."]}}